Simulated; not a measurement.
{"formula": "Ba6Hf5S16", "space_group": "I4/mmm", "property": "surface energy and band edges", "of": {"face": "(1 0 1)", "terminations": ["Ba, with S at 0.22 Å, Ba at 0.44 Å, S at 0.66 Å, Ba at 0.88 Å, S at 1.11 Å, Ba at 1.30 Å, S at 1.58 Å and HfS at 1.80 Å beneath it as cut", "S, with Ba at 0.21 Å, S at 0.44 Å, Ba at 0.63 Å, S at 0.91 Å and HfS at 1.14 Å beneath it as cut"]}, "method": {"name": "r²SCAN+rVV10 on a slab", "program": "dft"}, "notes": ["The cut breaks 17.4 Ba–S (3.30 to 3.56 Å) and 3.6 Hf–S (2.48 to 2.49 Å) bonds per nm², for the two new faces together.", "The slab's two sides differ, so its energy and stress are their means, and any pair of numbers is in the order of the terminations.", "The slab is bare and stoichiometric. A learned potential (PET-OMat) chose its cut.", "The values leave out spin–orbit coupling."], "caution": "Some of these results are doubtful; see the notes after them.", "structure": {"cell": {"a": 4.968, "c": 55.343}, "sites": [["Ba", "4e", 0, 0, 0.2821], ["Ba", "4e", 0, 0, 0.3672], ["Ba", "4e", 0, 0, 0.4555], ["Hf", "2a", 0, 0, 0], ["Hf", "4e", 0, 0, 0.0903], ["Hf", "4e", 0, 0, 0.1813], ["S", "4c", 0, 0.5, 0], ["S", "4e", 0, 0, 0.045], ["S", "4e", 0, 0, 0.135], ["S", "4e", 0, 0, 0.2261], ["S", "8g", 0, 0.5, 0.0897], ["S", "8g", 0, 0.5, 0.1788]], "relaxed_in": "r²SCAN+rVV10", "starting_structure": "a calculated one from the Materials Project", "slab": {"atoms": 135, "thickness_A": 24.7, "surface_cell": {"a": 4.97, "b": 27.89, "gamma": 95.1}}}, "values": {"mean_surface_energy_J_per_m2": null, "ionisation_energy_eV": null, "electron_affinity_eV": null}, "ground_state": {"method": "r²SCAN+rVV10", "program": "dft", "energy_above_hull_meV_per_atom": 17, "magnetic_order": "none"}, "notes_on_the_results": {"notes": ["As cut, the slab has an electric field inside, from a polar cut or from charge that passes between its sides, and it wasn't relaxed. Another termination of this face needn't have one. Such a field tilts a slab's levels, and makes its energy depend on its thickness. So its figures are unreliable, and none is given as a value.", "The remaining notes are on the crystal's structure and ground state.", "At its size, the gap in r²SCAN+rVV10 is typically 20 to 40% too narrow, by our tests, and can be under half the real one."], "on_the_method": {"known_error": "None applies, since it gives no value."}}, "run_times": {"this_property": ["The learned potential PET-OMat, first guess at the structure, which DFT may not use (27 atoms): 10 s on 4 vCPUs (Intel Xeon).", "The learned potential PET-OMat, screening and relaxations of candidate slabs, 5 runs: from 9 s (at most 128 atoms) to 6.7 min (at most 128 atoms, 11 faces) on 16 vCPUs, summing to 12 min.", "r²SCAN+rVV10 relaxation in a fixed cell (27 atoms, 25 k-points, cell with vacuum, 4 steps): 23 s on 4 vCPUs (AMD EPYC 9R45).", "r²SCAN+rVV10 single point, 2 runs (27 atoms): 25 s (36 k-points, cell with vacuum) and 43 s (72 k-points) on 4 vCPUs.", "r²SCAN+rVV10 relaxation in a fixed cell, 3 runs (cell with vacuum): from 22 s (54 atoms, 25 k-points, 2 steps) to 5.7 min (216 atoms, 5 k-points, 6 steps) on 16 vCPUs (AMD EPYC), summing to 8.5 min.", "r²SCAN+rVV10 single point, 10 runs: from 31 s (27 atoms, 84 k-points) to 13 min (135 atoms, 22 k-points, cell with vacuum) on 16 vCPUs, summing to 52 min.", "r²SCAN+rVV10 single point (27 atoms, 16 k-points, cell with vacuum): 23 s on 4 vCPUs (AMD EPYC).", "r²SCAN+rVV10 single point with band energies, 3 runs: from 13 s (27 atoms, 49 k-points, bands at 1 k-point) to 13 min (216 atoms, 6 k-points, bands at 13 k-points, cell with vacuum) on 16 vCPUs (AMD EPYC), summing to 15 min.", "HSE06 single point with band energies (27 atoms, 49 k-points, bands at 2 k-points): 81 s on 32 vCPUs (AMD EPYC).", "HSE06 single point (27 atoms, 16 k-points, cell with vacuum): 56 s on 16 vCPUs (AMD EPYC).", "Together these used 25 vCPU-hours.", "These runs were for 4 cuts of its faces together."]}}